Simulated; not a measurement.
{"formula": "Rh2PtZn3", "space_group": "P4/mmm", "property": "optical response and colour of a metal", "method": {"name": "r²SCAN", "program": "dft", "known_error": "In our tests on 21 metals, its reflectance near 633 nm missed the measured one by 4 percentage points in the median, but by 19 to 28 in copper, TiN and AuAl₂, and in an earlier test by 38 in VN."}, "notes": ["The spectrum is that of independent particles, without local fields or spin–orbit coupling. The free electrons' damping isn't calculated, but taken as 0.1 eV. The transitions between bands are smeared by 0.1 eV, and their lifetimes, which would smooth peaks and dips, are left out.", "A reflectance is a flat surface's at normal incidence, and the colour is that of its mirror reflection in daylight. They and ε are means over polarisations. The film is free-standing and has that mean ε, and the sunlight is AM1.5G. The sphere is far smaller than the wavelength, and a value for a range is a mean over photon energy.", "The lowest plasmon is taken as the first energy at which ε₁ rises through zero with an ε₂ under 2, or under 5 if that zero is sharp. The strongest peak of energy loss can lie far higher. Over 8 eV ε₁ often grazes zero, so the plasmon can be many eV wide, and another zero could have counted. Its energy hasn't been tested against measurement."], "caution": "The crystal's structure or ground state is in some doubt; see the notes after the results.", "structure": {"cell": {"a": 3.006, "c": 8.981}, "sites": [["Rh", "2g", 0, 0, 0.3353], ["Pt", "1a", 0, 0, 0], ["Zn", "1d", 0.5, 0.5, 0.5], ["Zn", "2h", 0.5, 0.5, 0.1742]], "relaxed_in": "r²SCAN", "starting_structure": "a calculated one from the Alexandria database"}, "values": {"unscreened_plasma_energy_of_free_electrons_eV": 5.93, "least_unscreened_plasma_energy_over_polarisations_eV": 5.26, "polarisation_of_plasmon_and_onset": "across c", "lowest_plasmon_eV": 19.24, "interband_onset_eV": null, "reflectance_percent": {"450 nm": 53, "550 nm": 56, "633 nm": 55, "650 nm": 55}, "permittivity_at_633_nm": {"ε1": -2.7, "ε2": 18}, "interband_ε2": {"0.5 eV": 72, "0.75 eV": 25, "1 eV": 18, "1.25 eV": 17, "1.5 eV": 17, "2 eV": 17, "3 eV": 10, "5 eV": 5.2}, "plasmonic_quality_−ε1/ε2_at_633_nm": 0.15, "colour_CIELAB": {"L*": 79, "a*": -1, "b*": 2, "C*": 2}, "sunlight_absorbed_by_an_opaque_piece_percent": 37, "daylight_through_a_10_nm_film_percent": 26, "width_of_hyperbolic_range_eV": 0.0, "absorption_of_a_small_sphere_in_water_um2_per_um3": {"400 to 700 nm": 19, "700 to 1350 nm": 6.5}, "mean_interband_ε2_from_800_to_2500_nm": 24}, "ground_state": {"method": "r²SCAN", "program": "dft", "energy_above_hull_meV_per_atom": 19, "magnetic_order": "none"}, "notes_on_the_results": {"notes": ["The free electrons' plasma energy is 5.93 eV (6.2 across c and 5.3 along c). The plasmon is given for light polarised across c, where the crystal conducts best. That polarisation's ε₁ first rises through zero at 4.48 eV, but with an ε₂ of 5.5 that is too damped to count as a plasmon. The lowest zero that is sharp, or has little loss, is the plasmon at 19.24 eV.", "Up to 8 eV, the mean ε₂ of the transitions between bands has a local peak of 7.2 at 5.8 eV. For light polarised across c, the ε₂ of the transitions between bands is already over 1 at 0.3 eV, the lowest energy that is looked at, so no onset is given. A clear window, in which it stays under 1 just above the plasmon, is looked for only where the plasmon lies under 5 eV.", "Between 0.5 and 5 eV, a small sphere of it in water absorbs with its most prominent peak at 4.60 eV, where its cross-section for each volume is 65 μm² per μm³ and ε is −1.0 + 5.5i for the polarisation that absorbs most. The sphere's plasmon needs ε₁ near −3.5 and a small ε₂.", "From 4.48 eV to 4.81 eV, ε₁ is negative for one polarisation and positive for another. But to count as hyperbolic it has to be larger in size than ε₂ in both, and no such range is 0.05 eV wide. Within that stretch it comes nearest at 4.70 eV, where ε is 0.70 + 5.2i across c and −0.65 + 4.9i along c.", "The remaining notes are on the crystal's structure and ground state.", "Another structure of this formula, one from Alexandria in space group P-3m1, lies 19 meV per atom below the crystal."]}, "run_times": {"this_property": ["r²SCAN single point with independent-particle optics (6 atoms, 726 k-points, 363-point k-mesh for the optics, 86 bands, k·p interpolation between the k-points): 60 s on 4 vCPUs (AMD EPYC)."]}}